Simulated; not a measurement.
{"material": "HfO2 with Ca on 3.12% of the cation sites and compensating vacancies on 1.56% of the O sites, as a (001) film at -2% biaxial strain", "series": ["Fluorite oxides with 1 Ca on cation sites and 1 anion vacancy, in a cell of 32 formula units, as a (001) film at -2% strain: the host changes", "HfO2 with 1 X on cation sites and 1 anion vacancy, in a cell of 32 formula units, as a (001) film at -2% strain: the element X changes", "HfO2 with 1 Ca on cation sites and 1 anion vacancy, in a cell of 32 formula units, as a (001) film: the strain changes", "HfO2 with n Ca on cation sites and n anion vacancies, in a cell of 32 formula units, as a (001) film at -2% strain: the number n changes"], "method": "Plane-wave PAW DFT in our DFT code, with static nuclei, in a neutral periodic cell of 32 formula units, Hf31CaO63. Structures were searched with the learned potential PET-MAD, which also proposed the steps, and relaxed on r²SCAN+rVV10's forces at the k-point (¼, ¼, ¼). Values in r²SCAN, PBEsol and LDA are each relaxed again in that functional, on its own lattice, and HSE06's are single points on the r²SCAN+rVV10 structures. Energies, gaps and charges are taken on four k-points that include Γ, after a search for lower electronic states, which also tries spin in the main method, and in the others if the gap is narrow. A gap is between the last filled and the first empty level there, a defect's included. The smooth cutoff is centred at 570 eV, or 510 eV in HSE06. The film is a bulk cell with no surfaces, whose plane is held at this strain from the same composition's stress-free polar phase (positive is tensile). It can stretch and shear out of that plane. The polar phase's long axis is a, its polar and spacer layers alternate along b, and its polar axis is c. Space groups are those of the pure oxides. Each phase was tested for a plateau by relaxing its atoms further, towards 0.001 eV/Å, and then its cell if they moved, and any fall of over 0.5 meV per formula unit was kept. The cations are in one fixed quasi-random arrangement. Coordinations are Hoppe's effective ones, with their weighted bond lengths. PET-MAD tried each compensating vacancy or guest anion on each site in turn, separately in each stress-free phase. The search for the tetragonal phase leans against forms in which Hf and Zr lose their eighth bond, and of two searches for a sevenfold phase, one that keeps it whole is preferred to one that half collapses. Each rival phase is clamped to the same plane, in the lowest of the orientations that fit it best. The polar phase has the film's named orientation, and is listed again in its own lowest one, which is the fair match for its rivals. Lattices are in the first one's axes. The orientations that are tried follow the pure phase's shape and symmetry, so with dopants or vacancies an untried one can lie lower. The other methods keep the main one's orientations, which needn't be their lowest, as the functionals differ in how far they favour a denser one. A phase that wasn't found may last in an orientation that fits less well. Two cells' levels are lined up by the mean electrostatic potential at their O atoms. There is no vibrational, surface or interface energy.", "known_errors": ["The checks against measurements give mean differences, for r²SCAN+rVV10 unless another method is named. Our marks were set beforehand. A value's is in brackets, and changes between compositions or stresses have to be within 50% of their size, with 80% going the right way.", "The polar phase's lattice constants, against measured ones of HfO2 with Ce, Y or Zr and of ZrO2: 0.6% off on 16 values (mark 1%). This met our marks.", "The HSE06 gap, against a film of Hf0.5Zr0.5O2: 6% too high on 1 value (mark 10%). This met our marks.", "The tetragonal phase's energy over the monoclinic's at 0 K, against the heats of that change in hot HfO2 and ZrO2: 28% too high on 2 values (mark 30%); the change is 98% off. This missed our marks.", "Whether the dopants with which one lab found a high remanent polarisation (Y, La, Sr, Ba, Nd, Sm and Er) favour polar over monoclinic HfO2, at 6.25%, more than those with a low one (Al, Ga, In, Mg, Co and Ni): 42 of 42 pairs go the right way. This met our marks. The order within either group wasn't tested.", "Which way HfO2's phases move with more Y, Sr, Ba, Mg or Ce, against experiment: 5 of 6 go the right way. This met our marks. The wrong one is Mg's.", "Other dopants weren't checked, nor the effects of vacancies or strain.", "VASP's r²SCAN+rVV10 differs by 6% on 23 energies (of 36 meV per formula unit on average).", "In undoped crystals, on 33 energies (of 47 meV per formula unit on average), the differences from the RPA are 6% for r²SCAN+rVV10, 33% for r²SCAN, 13% for PBEsol, 35% for LDA and 50% for HSE06.", "A doped cell's stress-free phases are searched twice, the second time harder. So a lower form may remain.", "Another quasi-random arrangement of the dopants changed 84 energies between phases by 24% on average, and 28 meV per formula unit at most."], "doubts": ["Some of these results are doubtful; see the notes after them."], "energy_over_the_polar_phase_meV_per_formula_unit": {"monoclinic (P2₁/c)": {"r²SCAN+rVV10": -26.9, "r²SCAN": -42.7, "PBEsol": -41.6, "LDA": -30.2, "HSE06": -47.1, "methods_agree_on_the_sign": "yes"}, "antipolar orthorhombic (Pbca)": {"r²SCAN+rVV10": -49.7, "r²SCAN": -45.3, "PBEsol": -45.3, "LDA": -48.4, "HSE06": -54.4, "methods_agree_on_the_sign": "yes"}, "tetragonal (P4₂/nmc)": {"r²SCAN+rVV10": 56.5, "r²SCAN": 60.7, "PBEsol": 51.0, "LDA": 39.4, "HSE06": 50.0, "methods_agree_on_the_sign": "yes"}, "non-polar orthorhombic (Pbcn)": {"r²SCAN+rVV10": 52.2, "r²SCAN": 10.8, "PBEsol": 49.3, "HSE06": -16.7, "methods_agree_on_the_sign": "no among these, but there is no value in LDA"}, "best-oriented polar": {"r²SCAN+rVV10": -25.2, "r²SCAN": -24.2, "PBEsol": -24.1, "LDA": -25.4, "HSE06": -34.7, "methods_agree_on_the_sign": "yes"}}, "lowest_of_these": {"r²SCAN+rVV10": "antipolar", "r²SCAN": "antipolar", "PBEsol": "antipolar", "LDA": "antipolar", "HSE06": "antipolar"}, "changes": {"from": "HfO2 with Ca on 3.12% of the cation sites and compensating vacancies on 1.56% of the O sites, as a (001) film at 0% biaxial strain", "the monoclinic (P2₁/c) phase's energy over that of the polar phase in the film's named orientation, in meV per formula unit": {"r²SCAN+rVV10": 5.2, "r²SCAN": 3.8, "PBEsol": 5.8, "LDA": 7.1, "HSE06": 4.5, "methods_agree_on_the_sign": "yes"}, "the antipolar orthorhombic (Pbca) phase's energy over that of the polar phase in the film's named orientation, in meV per formula unit": {"r²SCAN+rVV10": -33.3, "r²SCAN": -32.1, "PBEsol": -31.7, "LDA": -33.3, "HSE06": -41.4, "methods_agree_on_the_sign": "yes"}, "the tetragonal (P4₂/nmc) phase's energy over that of the polar phase in the film's named orientation, in meV per formula unit": {"r²SCAN+rVV10": -8.0, "r²SCAN": -2.0, "PBEsol": -9.4, "LDA": -16.8, "HSE06": -10.6, "methods_agree_on_the_sign": "too close to tell", "note": "The other case's record lists a doubt on this."}, "the best-oriented polar phase's energy over that of the polar phase in the film's named orientation, in meV per formula unit": {"r²SCAN+rVV10": -25.2, "r²SCAN": -24.2, "PBEsol": -24.1, "LDA": -25.4, "HSE06": -34.7, "methods_agree_on_the_sign": "yes"}, "the polar phase's gap, in eV": {"r²SCAN+rVV10": 0.03, "r²SCAN": 0.03, "PBEsol": 0.02, "LDA": 0.01, "HSE06": 0.03, "methods_agree_on_the_sign": "too close to tell"}, "the polar phase's last filled and first empty levels, in eV": {"HSE06": [0.04, 0.07]}}, "phases": {"polar orthorhombic (Pca2₁)": {"search": "PET-MAD relaxed 17 starts, of which 17 kept this phase, and r²SCAN+rVV10 refined 1.", "r²SCAN+rVV10": {"a_b_c_A": [5.131, 4.921, 5.132], "angles_deg": [89.9, 90.1, 90.0], "volume_per_cation_site_A3": 32.39, "by_element": {"Ca": {"coordination": 5.9, "bond_A": 2.27, "bader_charge_e": 1.57}, "Hf": {"coordination": 6.7, "bond_A": 2.112, "bader_charge_e": 2.72}, "O": {"coordination": 3.4, "bond_A": 2.113, "bader_charge_e": -1.36}}, "mean_anion_shifts_from_fluorite_A": {"tetragonal_along_a": 0.331, "polar_along_c": 0.29, "antipolar_along_c": 0.291}, "mean_stress_in_the_plane_GPa": -10.1, "rms_shift_from_the_pure_phase_A": 0.09}, "r²SCAN": {"a_b_c_A": [5.146, 4.933, 5.145], "angles_deg": [89.9, 90.1, 90.0]}, "PBEsol": {"a_b_c_A": [5.128, 4.921, 5.132], "angles_deg": [89.9, 90.1, 90.0]}, "LDA": {"a_b_c_A": [5.082, 4.881, 5.09], "angles_deg": [89.9, 90.1, 90.0]}, "gap_eV": {"r²SCAN+rVV10": 4.07, "r²SCAN": 4.16, "PBEsol": 3.66, "LDA": 3.6, "HSE06": 5.24}, "lowest_sites_found": [{"what": "anion vacancy", "bonded_sites": ["Ca", "Hf", "Hf"], "nearest_dopant_A": 2.0}]}, "monoclinic (P2₁/c)": {"search": "PET-MAD relaxed 20 starts, of which 20 kept this phase, and r²SCAN+rVV10 refined 4.", "r²SCAN+rVV10": {"a_b_c_A": [5.131, 4.921, 5.345], "angles_deg": [98.0, 90.0, 90.0], "volume_per_cation_site_A3": 33.4, "by_element": {"Ca": {"coordination": 5.8, "bond_A": 2.245, "bader_charge_e": 1.56}, "Hf": {"coordination": 6.6, "bond_A": 2.105, "bader_charge_e": 2.71}, "O": {"coordination": 3.4, "bond_A": 2.107, "bader_charge_e": -1.36}}, "mean_stress_in_the_plane_GPa": -10.0}, "r²SCAN": {"a_b_c_A": [5.146, 4.933, 5.373], "angles_deg": [98.2, 90.0, 90.0]}, "PBEsol": {"a_b_c_A": [5.128, 4.921, 5.358], "angles_deg": [98.3, 90.0, 90.0]}, "LDA": {"a_b_c_A": [5.082, 4.881, 5.312], "angles_deg": [98.4, 90.0, 90.0]}, "gap_eV": {"r²SCAN+rVV10": 4.26, "r²SCAN": 4.37, "PBEsol": 3.85, "LDA": 3.75, "HSE06": 5.43}, "last_filled_and_first_empty_levels'_shifts_from_the_polar_phase_eV": {"HSE06": [-0.07, 0.12]}, "lowest_sites_found": [{"what": "anion vacancy", "bonded_sites": ["Ca", "Hf", "Hf"], "nearest_dopant_A": 2.0}]}, "antipolar orthorhombic (Pbca)": {"search": "PET-MAD relaxed 17 starts, of which 17 kept this phase, and r²SCAN+rVV10 refined 1.", "r²SCAN+rVV10": {"a_b_c_A": [5.131, 4.921, 5.237], "angles_deg": [89.8, 89.9, 90.0], "volume_per_cation_site_A3": 33.05, "by_element": {"Ca": {"coordination": 6.0, "bond_A": 2.3, "bader_charge_e": 1.58}, "Hf": {"coordination": 6.7, "bond_A": 2.129, "bader_charge_e": 2.73}, "O": {"coordination": 3.4, "bond_A": 2.13, "bader_charge_e": -1.37}}, "mean_stress_in_the_plane_GPa": -0.2}, "r²SCAN": {"a_b_c_A": [5.146, 4.933, 5.249], "angles_deg": [89.8, 90.0, 90.0]}, "PBEsol": {"a_b_c_A": [5.128, 4.921, 5.235], "angles_deg": [89.8, 89.9, 90.0]}, "LDA": {"a_b_c_A": [5.082, 4.881, 5.192], "angles_deg": [89.8, 89.9, 90.0]}, "gap_eV": {"r²SCAN+rVV10": 4.36, "r²SCAN": 4.54, "PBEsol": 3.92, "LDA": 3.81, "HSE06": 5.51}, "last_filled_and_first_empty_levels'_shifts_from_the_polar_phase_eV": {"HSE06": [-0.13, 0.14]}, "lowest_sites_found": [{"what": "anion vacancy", "bonded_sites": ["Ca", "Hf", "Hf"], "nearest_dopant_A": 2.0}]}, "tetragonal (P4₂/nmc)": {"search": "PET-MAD relaxed 18 starts, of which 17 kept this phase, and r²SCAN+rVV10 refined 1.", "r²SCAN+rVV10": {"a_b_c_A": [5.131, 4.921, 5.101], "angles_deg": [89.5, 90.1, 90.0], "volume_per_cation_site_A3": 32.19, "by_element": {"Ca": {"coordination": 6.7, "bond_A": 2.297, "bader_charge_e": 1.57}, "Hf": {"coordination": 6.8, "bond_A": 2.129, "bader_charge_e": 2.73}, "O": {"coordination": 3.4, "bond_A": 2.132, "bader_charge_e": -1.37}}, "mean_stress_in_the_plane_GPa": -8.9, "rms_shift_from_the_pure_phase_A": 0.12, "share_of_Hf_and_Zr_with_eight_bonds_of_those_that_vacancies_allow": 1.0}, "r²SCAN": {"a_b_c_A": [5.146, 4.933, 5.115], "angles_deg": [89.6, 90.1, 90.0]}, "PBEsol": {"a_b_c_A": [5.128, 4.921, 5.099], "angles_deg": [89.6, 90.1, 90.0]}, "LDA": {"a_b_c_A": [5.082, 4.881, 5.052], "angles_deg": [89.6, 90.1, 90.0]}, "gap_eV": {"r²SCAN+rVV10": 4.63, "r²SCAN": 4.69, "PBEsol": 4.13, "LDA": 4.09, "HSE06": 5.8}, "last_filled_and_first_empty_levels'_shifts_from_the_polar_phase_eV": {"HSE06": [0.02, 0.58]}, "lowest_sites_found": [{"what": "anion vacancy", "bonded_sites": ["Ca", "Hf", "Hf", "Hf"], "nearest_dopant_A": 2.0}]}, "non-polar orthorhombic (Pbcn)": {"search": "PET-MAD relaxed 17 starts, of which 17 kept this phase, and r²SCAN+rVV10 refined 1.", "r²SCAN+rVV10": {"a_b_c_A": [5.131, 4.921, 5.698], "angles_deg": [90.0, 89.8, 90.0], "volume_per_cation_site_A3": 35.96, "by_element": {"Ca": {"coordination": 5.0, "bond_A": 2.263, "bader_charge_e": 1.59}, "Hf": {"coordination": 5.7, "bond_A": 2.071, "bader_charge_e": 2.73}, "O": {"coordination": 2.9, "bond_A": 2.074, "bader_charge_e": -1.37}}, "mean_stress_in_the_plane_GPa": -3.1}, "r²SCAN": {"a_b_c_A": [5.146, 4.933, 5.743]}, "PBEsol": {"a_b_c_A": [5.128, 4.921, 5.708], "angles_deg": [90.0, 89.7, 90.0]}, "gap_eV": {"r²SCAN+rVV10": 4.13, "r²SCAN": 4.18, "PBEsol": 3.8, "HSE06": 5.29}, "last_filled_and_first_empty_levels'_shifts_from_the_polar_phase_eV": {"HSE06": [-0.29, -0.23]}, "lowest_sites_found": [{"what": "anion vacancy", "bonded_sites": ["Ca", "Hf", "Hf"], "nearest_dopant_A": 2.0}]}, "best-oriented polar": {"search": "PET-MAD relaxed 18 starts, of which 18 kept this phase, and r²SCAN+rVV10 refined 1.", "r²SCAN+rVV10": {"a_b_c_A": [5.131, 4.921, 5.257], "angles_deg": [89.9, 90.1, 90.0], "volume_per_cation_site_A3": 33.18, "by_element": {"Ca": {"coordination": 5.9, "bond_A": 2.291, "bader_charge_e": 1.58}, "Hf": {"coordination": 6.7, "bond_A": 2.126, "bader_charge_e": 2.73}, "O": {"coordination": 3.4, "bond_A": 2.127, "bader_charge_e": -1.37}}, "mean_stress_in_the_plane_GPa": -1.1}, "r²SCAN": {"a_b_c_A": [5.146, 4.933, 5.272], "angles_deg": [89.9, 90.1, 90.0]}, "PBEsol": {"a_b_c_A": [5.128, 4.921, 5.254], "angles_deg": [89.9, 90.1, 90.0]}, "LDA": {"a_b_c_A": [5.082, 4.881, 5.207], "angles_deg": [89.9, 90.1, 90.0]}, "gap_eV": {"r²SCAN+rVV10": 4.1, "r²SCAN": 4.18, "PBEsol": 3.69, "LDA": 3.64, "HSE06": 5.26}, "last_filled_and_first_empty_levels'_shifts_from_the_polar_phase_eV": {"HSE06": [-0.06, -0.04]}}}, "r²SCAN+rVV10_structure_of_the_polar_phase": {"cell_A": [[10.261, 0.0, 0.0], [0.0, 9.841, 0.0], [-0.02, 0.017, 10.263]], "fractional_positions": {"Ca": "0.0109 0.0044 0.0063", "Hf": "0.0188 0.0106 0.4970; 0.9853 0.2401 0.2473; 0.9849 0.2395 0.7496; 0.0162 0.5145 0.0017; 0.0187 0.5065 0.4970; 0.9841 0.7406 0.2542; 0.9901 0.7338 0.7329; 0.2331 0.0123 0.2508; 0.2310 0.0107 0.7513; 0.2632 0.2378 0.9986; 0.2678 0.2397 0.4997; 0.2338 0.5109 0.2487; 0.2343 0.5074 0.7517; 0.2678 0.7437 0.9984; 0.2702 0.7424 0.4999; 0.5188 0.0120 0.9991; 0.5187 0.0115 0.4994; 0.4825 0.2407 0.2493; 0.4833 0.2391 0.7492; 0.5114 0.5056 0.0013; 0.5176 0.5095 0.5019; 0.4813 0.7419 0.2515; 0.4835 0.7416 0.7499; 0.7358 0.0146 0.2469; 0.7366 0.0125 0.7469; 0.7691 0.2411 0.9988; 0.7689 0.2407 0.4992; 0.7333 0.5070 0.2535; 0.7345 0.5092 0.7549; 0.7491 0.7365 0.0112; 0.7653 0.7415 0.5020", "O": "0.1332 0.1516 0.1287; 0.1216 0.1505 0.3756; 0.1303 0.1471 0.6224; 0.1270 0.1577 0.8689; 0.0641 0.4175 0.1818; 0.1870 0.4126 0.4311; 0.0663 0.4135 0.6806; 0.1863 0.4179 0.9374; 0.1289 0.6545 0.1235; 0.1217 0.6479 0.3749; 0.1338 0.6456 0.6212; 0.1144 0.6490 0.8717; 0.0668 0.9138 0.2089; 0.1909 0.9167 0.4408; 0.0624 0.9133 0.6832; 0.1821 0.9025 0.9209; 0.3825 0.1026 0.1228; 0.3719 0.1033 0.3749; 0.3817 0.1027 0.6244; 0.3716 0.0996 0.8747; 0.3157 0.3391 0.1835; 0.4374 0.3375 0.4345; 0.3159 0.3380 0.6824; 0.4344 0.3362 0.9305; 0.3798 0.6032 0.1261; 0.3706 0.6029 0.3755; 0.3822 0.6025 0.6259; 0.3671 0.6046 0.8755; 0.3174 0.8409 0.1800; 0.4377 0.8391 0.4310; 0.3165 0.8379 0.6820; 0.4413 0.8378 0.9337; 0.6291 0.1498 0.1233; 0.6218 0.1482 0.3730; 0.6311 0.1494 0.6233; 0.6197 0.1472 0.8743; 0.5645 0.4120 0.1834; 0.6857 0.4129 0.4336; 0.5674 0.4139 0.6867; 0.6867 0.4179 0.9361; 0.6256 0.6441 0.1306; 0.6191 0.6489 0.3780; 0.6333 0.6471 0.6292; 0.6140 0.6454 0.8787; 0.5726 0.9079 0.1767; 0.6877 0.9130 0.4300; 0.5675 0.9124 0.6810; 0.7015 0.9138 0.9311; 0.8739 0.1132 0.1291; 0.8721 0.1022 0.3745; 0.8818 0.1033 0.6219; 0.8661 0.1120 0.8686; 0.8173 0.3436 0.1801; 0.9355 0.3380 0.4297; 0.8149 0.3405 0.6795; 0.9307 0.3517 0.9233; 0.8763 0.6052 0.1253; 0.8687 0.6038 0.3763; 0.8818 0.5989 0.6247; 0.8711 0.6415 0.8798; 0.8255 0.8466 0.1676; 0.9369 0.8338 0.4394; 0.8190 0.8383 0.6852"}}, "notes_on_the_results": {"doubts": ["In LDA, the Pbcn phase relaxed to a structure nearer to the polar phase. It ended 0.09 Å rms from the pure polar phase, with 0 atoms over 0.7 Å from its sites, and 5% of the way to the antipolar phase."]}, "run_times": ["one phase's search with PET-MAD, and its r²SCAN+rVV10 relaxations in our DFT code, 10 runs (95 atoms): 480 to 2,834 s each on 4 vCPUs (AMD EPYC).", "tighter r²SCAN+rVV10 relaxations of the phases in our DFT code, 7 runs (95 atoms): 57 to 137 s each on 8 vCPUs (AMD EPYC, Intel Xeon).", "one phase's r²SCAN+rVV10 relaxations in our DFT code as a clamped film, with starts and steps from PET-MAD, 6 runs (95 atoms): 116 to 437 s each on 8 vCPUs (AMD EPYC, Intel Xeon).", "r²SCAN+rVV10 single points in our DFT code, with a search for lower electronic states and Bader charges (95 atoms): 3,145 s on 8 vCPUs (Intel Xeon).", "the phases, bands and saddle relaxed again in r²SCAN, in our DFT code, with steps from PET-MAD (95 atoms): 2,796 s on 8 vCPUs (Intel Xeon).", "tighter r²SCAN relaxations of the phases in our DFT code (95 atoms): 378 s on 8 vCPUs (Intel Xeon).", "r²SCAN single points in our DFT code, with a search for lower electronic states (95 atoms): 796 s on 8 vCPUs (AMD EPYC).", "the phases, bands and saddle relaxed again in PBEsol, in our DFT code, with steps from PET-MAD (95 atoms): 1,535 s on 8 vCPUs (Intel Xeon).", "tighter PBEsol relaxations of the phases in our DFT code (95 atoms): 339 s on 8 vCPUs (Intel Xeon).", "PBEsol single points in our DFT code, with a search for lower electronic states (95 atoms): 351 s on 8 vCPUs (Intel Xeon).", "the phases, bands and saddle relaxed again in LDA, in our DFT code, with steps from PET-MAD (95 atoms): 1,768 s on 8 vCPUs (AMD EPYC).", "tighter LDA relaxations of the phases in our DFT code (95 atoms): 193 s on 8 vCPUs (Intel Xeon).", "LDA single points in our DFT code, with a search for lower electronic states (95 atoms): 252 s on 8 vCPUs (Intel Xeon).", "HSE06 single points in our DFT code, with a search for lower electronic states (95 atoms): 3,683 s on 16 vCPUs (Intel Xeon)."]}